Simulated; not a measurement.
{"formula": "BaAg(SO4)2", "space_group": "P-1", "property": "refractive index and optical absorption", "method": {"name": "r²SCAN by independent particles, moved to HSE06's gap, without excitons, local fields, phonons or spin–orbit coupling", "program": "dft", "known_error": "We have no test on magnets, and in our tests on 54 other crystals with direct gaps over 1.2 eV, it missed the refractive index measured below the gap by 3% on average."}, "notes": ["The onsets share the error of HSE06's gap. We have no test on such magnets, and in our tests on 44 magnetic insulators of 3d metals HSE06 missed the measured gap by 0.7 eV on average.", "The remaining notes are on the crystal's structure and ground state.", "r²SCAN can choose the wrong magnetic order, or give one to a crystal that really has none."], "caution": "Some of these results are doubtful; see the notes after them.", "structure": {"cell": {"a": 4.922, "b": 5.02, "c": 7.963, "alpha": 87.28, "beta": 72.91, "gamma": 61.12}, "sites": [["Ag", "1a", 0, 0, 0], ["Ba", "1g", 0, 0.5, 0.5], ["S", "2i", 0.4781, 0.7736, 0.2454], ["O", "2i", 0.1926, 0.2509, 0.815], ["O", "2i", 0.2431, 0.0442, 0.179], ["O", "2i", 0.3629, 0.8302, 0.4418], ["O", "2i", 0.4929, 0.4916, 0.1918]], "relaxed_in": "r²SCAN", "starting_structure": "a calculated one from the Alexandria database"}, "values": {"refractive_index_at_long_wavelengths": 1.88, "electronic_permittivity": 3.54, "refractive_index_at_589_nm": 2.3, "refractive_index_at_589_nm_by_polarisation": {"at 48° from b": 1.77, "at 31° from c": 2.2, "at 6° from a": 2.8}, "birefringence_at_long_wavelengths": 0.317, "birefringence_at_589_nm": 1.029, "abbe_number": null, "onset_of_direct_absorption_at_1_per_μm_eV": 2.16, "onset_above_band_gap_eV": 0.04, "onset_of_direct_absorption_at_10_per_μm_eV": 2.2, "direct_absorption_at_589_nm_per_μm": 0, "efficiency_of_an_ideal_solar_cell_0.5_μm_thick_by_direct_absorption_percent": 18.4}, "ground_state": {"method": "r²SCAN", "program": "dft", "energy_above_hull_meV_per_atom": 25, "magnetic_order": "antiferromagnetic"}, "notes_on_the_results": {"notes": ["Every transition is moved up by 1.30 eV, which makes the least direct gap 2.16 eV, as in HSE06. The band gap in HSE06 is 2.12 eV, and without phonons nothing is absorbed between the two.", "The transition across r²SCAN's least direct gap is weak: its Kane energy 2|p|²/m is 0.02 eV, as a mean over polarisations. No transition at that point up to 3.0 eV higher has a mean Kane energy of 1 eV. But absorption is strong just above that gap, so the transition across the least direct gap doesn't describe the edge.", "The polarisations' onsets lie close together: their spread, from where one reaches 1 per μm to where all do, is 0.04 eV.", "Up to 9 eV, the mean ε₂, smoothed by 0.1 eV, has peaks of 1.9 at 2.3 eV, 4.1 at 3.0 eV and 1.1 at 4.9 eV.", "The mean index doesn't rise from 656 nm to 486, where it is 2.07 and 2.04, so it has no Abbe number.", "Sunlight (AM1.5G) offers 12.0 mA/cm² above the band gap of 2.12 eV, of which a film 500 nm thick on a mirror, with no reflection at its front, absorbs 11.0. With only the radiative loss of a perfect absorber with that gap, a film's efficiency would be 18.4%. That is as uncertain as the absorption near the edge.", "The shift exceeds the gap that it corrects, so the strength of the absorption near the edge is uncertain. Where that absorption is strong, the index is uncertain too, even at long wavelengths. In a magnet one shift for all transitions is crude, and those within an ion's own shell, which colour many such crystals, are missing. Local fields, which are strong in a molecule or a molecular ion, would lower the index most along its bonds, and can halve the birefringence.", "The remaining notes are on the crystal's structure and ground state.", "The crystal's relaxation began in space group R-3 with 12 atoms in the primitive cell, and didn't keep that symmetry.", "Without a U, the gap in r²SCAN of a compound with moments on an open d shell can be several times too narrow."]}, "run_times": {"this_property": ["HSE06 single point with band energies (24 atoms, 24 k-points, bands at 7 k-points, spin-polarised): 50 s on 16 vCPUs (AMD EPYC).", "r²SCAN single point with independent-particle optics (24 atoms, 128 k-points, 170 bands, k·p interpolation between the k-points, spin-polarised): 90 s on 16 vCPUs (AMD EPYC).", "r²SCAN single point with independent-particle optics (24 atoms, 128 k-points, 1 k-point for the optics, 41 empty bands, spin-polarised): 48 s on 16 vCPUs (AMD EPYC).", "Together these used 50 vCPU-minutes."]}}